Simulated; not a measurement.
{"material": "amorphous CaO on GaN", "family": "amorphous insulators on GaN and silicon carbide", "design": {"channel": "GaN", "host": "Ca", "guest": null, "share": 0.5, "nitrogen": 0}, "what": "one periodic stack of partly crystallised CaO and GaN(0001), with two interfaces", "formula": "Ca59Ga120H18N120O68", "method": "Quenched from the melt with the learned potential PET-MAD, and partly relaxed in r²SCAN with the channel's inner planes held. The barriers use this stack's line-up, HSE06 edges for the channel, and dielectric-dependent PBE0 edges for the vibrating glass. The channel is two mirrored halves, whose backs are capped with hydrogen and face each other across a gap.", "check_against_measurements": {"summary": "Barriers for holes were compared with 18 photoemission values from three groups, mostly of simple oxides on GaN. A change of insulator within one group's values was 0.63 eV off, against 1.03 eV for predicting no change, but among the metal oxides alone it was hardly better than predicting no change. Barriers for electrons failed the same check (1.6 eV off, no better than no change), and oxynitrides, the interface's own dipole and the other properties are unchecked.", "properties": {"barrier for holes": {"bar": "missed, with an error in a change of 0.63 eV, where 0.5 was allowed and predicting no change gives 1.03", "least_change_taken_as_resolved": "0.65 eV"}}, "failed": {"barrier for electrons": "an error in a change of 1.63 eV, against a bar of 0.50 and 1.60 for predicting no change"}}, "known_limit": "Against 12 measured cases on GaN and SiC, ten of this method's conduction edges were within about 0.8 eV, as often high as low. MgO's was about 3 eV too low, and that of an oxide of Al and Ti 1.5 eV too high. So a change in the barrier for electrons between insulators was no better than predicting none.", "caveats": ["By our own rule, a cell is partly crystallised if its cations' strongest Bragg peak is over half a perfect crystal's. Glassy ones have 0.15 to 0.4 of it, and some lie between.", "The hybrid's gaps of these glasses can miss those of real films by about 2 eV either way. Silica's is 9.9 eV against a measured 8.9 (Afanas'ev and Stesmans, 2000), and MgO's barriers on GaN are 2.3 eV for holes and 0.1 for electrons, against a measured 1.2 and 2.8 (Supardan and colleagues, 2019)."], "caution": "Some of these results are doubtful; see the notes after them.", "quench_ps": 13.8, "partly_crystallised": true, "strongest_bragg_peak_of_the_cations": 0.592, "barriers_ev": {"electrons": 2.053, "holes": -0.439}, "r2scan_gap_at_one_k_point_ev": 0.131, "largest_force_left_ev_angstrom": 0.168, "structure_from_learned_potential": {"lattice_angstrom": [[9.567, 5.524, 0.0], [-9.567, 5.524, 0.0], [0.0, 0.0, 53.694]], "sites_fractional": [["Ga", 0.9882, 0.489, 0.5243], ["Ga", 0.1729, 0.8233, 0.524], ["Ga", 0.999, 0.9974, 0.5157], ["Ga", 0.1716, 0.3452, 0.524], ["Ga", 0.3344, 0.6658, 0.5159], ["Ga", 0.327, 0.1588, 0.5236], ["Ga", 0.5068, 0.4933, 0.5244], ["Ga", 0.6506, 0.8185, 0.5243], ["Ga", 0.5029, 0.0098, 0.5245], ["Ga", 0.6724, 0.336, 0.5145], ["Ga", 0.8372, 0.6785, 0.5246], ["Ga", 0.8373, 0.1595, 0.5259], ["N", 0.1593, 0.6522, 0.51], ["N", 0.3322, 0.9959, 0.511], ["N", 0.1654, 0.1715, 0.5113], ["N", 0.3438, 0.5012, 0.5103], ["N", 0.4977, 0.8402, 0.5102], ["N", 0.4967, 0.3237, 0.5099], ["N", 0.6658, 0.6631, 0.511], ["N", 0.8247, 0.9878, 0.5113], ["N", 0.6757, 0.1678, 0.5108], ["N", 0.8345, 0.51, 0.5101], ["N", 0.0099, 0.8343, 0.5104], ["N", 0.9979, 0.3275, 0.5115], ["Ga", 0.1641, 0.6649, 0.4736], ["Ga", 0.3333, 0.9992, 0.4748], ["Ga", 0.1685, 0.1693, 0.4739], ["Ga", 0.3348, 0.4985, 0.4737], ["Ga", 0.5015, 0.8361, 0.4737], ["Ga", 0.4977, 0.3324, 0.4735], ["Ga", 0.6667, 0.6661, 0.4748], ["Ga", 0.8301, 0.9987, 0.4741], ["Ga", 0.6678, 0.1642, 0.4738], ["Ga", 0.8362, 0.504, 0.4735], ["Ga", 0.0013, 0.8314, 0.4737], ["Ga", 0.9994, 0.3324, 0.4751], ["N", 0.0, 0.5, 0.4623], ["N", 0.1667, 0.8333, 0.4623], ["N", 0.0, 0.0, 0.4623], ["N", 0.1667, 0.3333, 0.4623], ["N", 0.3333, 0.6667, 0.4623], ["N", 0.3333, 0.1667, 0.4623], ["N", 0.5, 0.5, 0.4623], ["N", 0.6667, 0.8333, 0.4623], ["N", 0.5, 0.0, 0.4623], ["N", 0.6667, 0.3333, 0.4623], ["N", 0.8333, 0.6667, 0.4623], ["N", 0.8333, 0.1667, 0.4623], ["Ga", 0.0, 0.5, 0.4258], ["Ga", 0.1667, 0.8333, 0.4258], ["Ga", 0.0, 0.0, 0.4258], ["Ga", 0.1667, 0.3333, 0.4258], ["Ga", 0.3333, 0.6667, 0.4258], ["Ga", 0.3333, 0.1667, 0.4258], ["Ga", 0.5, 0.5, 0.4258], ["Ga", 0.6667, 0.8333, 0.4258], ["Ga", 0.5, 0.0, 0.4258], ["Ga", 0.6667, 0.3333, 0.4258], ["Ga", 0.8333, 0.6667, 0.4258], ["Ga", 0.8333, 0.1667, 0.4258], ["N", 0.1667, 0.6667, 0.4139], ["N", 0.3333, 1.0, 0.4139], ["N", 0.1667, 0.1667, 0.4139], ["N", 0.3333, 0.5, 0.4139], ["N", 0.5, 0.8333, 0.4139], ["N", 0.5, 0.3333, 0.4139], ["N", 0.6667, 0.6667, 0.4139], ["N", 0.8333, 1.0, 0.4139], ["N", 0.6667, 0.1667, 0.4139], ["N", 0.8333, 0.5, 0.4139], ["N", 0.0, 0.8333, 0.4139], ["N", 1.0, 0.3333, 0.4139], ["Ga", 0.1667, 0.6667, 0.3774], ["Ga", 0.3333, 1.0, 0.3774], ["Ga", 0.1667, 0.1667, 0.3774], ["Ga", 0.3333, 0.5, 0.3774], ["Ga", 0.5, 0.8333, 0.3774], ["Ga", 0.5, 0.3333, 0.3774], ["Ga", 0.6667, 0.6667, 0.3774], ["Ga", 0.8333, 1.0, 0.3774], ["Ga", 0.6667, 0.1667, 0.3774], ["Ga", 0.8333, 0.5, 0.3774], ["Ga", 0.0, 0.8333, 0.3774], ["Ga", 1.0, 0.3333, 0.3774], ["N", 0.0, 0.5, 0.3655], ["N", 0.1667, 0.8333, 0.3655], ["N", 0.0, 0.0, 0.3655], ["N", 0.1667, 0.3333, 0.3655], ["N", 0.3333, 0.6667, 0.3655], ["N", 0.3333, 0.1667, 0.3655], ["N", 0.5, 0.5, 0.3655], ["N", 0.6667, 0.8333, 0.3655], ["N", 0.5, 0.0, 0.3655], ["N", 0.6667, 0.3333, 0.3655], ["N", 0.8333, 0.6667, 0.3655], ["N", 0.8333, 0.1667, 0.3655], ["Ga", 0.0, 0.5, 0.3291], ["Ga", 0.1667, 0.8333, 0.3291], ["Ga", 0.0, 0.0, 0.3291], ["Ga", 0.1667, 0.3333, 0.3291], ["Ga", 0.3333, 0.6667, 0.3291], ["Ga", 0.3333, 0.1667, 0.3291], ["Ga", 0.5, 0.5, 0.3291], ["Ga", 0.6667, 0.8333, 0.3291], ["Ga", 0.5, 0.0, 0.3291], ["Ga", 0.6667, 0.3333, 0.3291], ["Ga", 0.8333, 0.6667, 0.3291], ["Ga", 0.8333, 0.1667, 0.3291], ["N", 0.1667, 0.6667, 0.3171], ["N", 0.3333, 1.0, 0.3171], ["N", 0.1667, 0.1667, 0.3171], ["N", 0.3333, 0.5, 0.3171], ["N", 0.5, 0.8333, 0.3171], ["N", 0.5, 0.3333, 0.3171], ["N", 0.6667, 0.6667, 0.3171], ["N", 0.8333, 1.0, 0.3171], ["N", 0.6667, 0.1667, 0.3171], ["N", 0.8333, 0.5, 0.3171], ["N", 0.0, 0.8333, 0.3171], ["N", 1.0, 0.3333, 0.3171], ["H", 0.3333, 1.0, 0.2982], ["H", 0.1667, 0.1667, 0.2982], ["H", 0.3333, 0.5, 0.2982], ["H", 0.5, 0.8333, 0.2982], ["H", 0.6667, 0.6667, 0.2982], ["H", 0.6667, 0.1667, 0.2982], ["H", 0.8333, 0.5, 0.2982], ["H", 0.0, 0.8333, 0.2982], ["H", 1.0, 0.3333, 0.2982], ["Ga", 0.9961, 0.4974, 0.0054], ["Ga", 0.1746, 0.836, 0.9976], ["Ga", 0.0109, 0.0028, 0.9987], ["Ga", 0.1577, 0.3372, 0.9976], ["Ga", 0.3372, 0.663, 0.9964], ["Ga", 0.3376, 0.1725, 0.0066], ["Ga", 0.5079, 0.5012, 0.9956], ["Ga", 0.6728, 0.8422, 0.0048], ["Ga", 0.505, 0.0041, 0.0059], ["Ga", 0.6758, 0.3347, 0.9984], ["Ga", 0.8453, 0.6792, 0.9977], ["Ga", 0.8221, 0.1536, 0.9996], ["N", 0.1705, 0.6645, 0.0104], ["N", 0.337, 0.0035, 0.0128], ["N", 0.1708, 0.1753, 0.0114], ["N", 0.3364, 0.4976, 0.0097], ["N", 0.4991, 0.8327, 0.0116], ["N", 0.5089, 0.3373, 0.0111], ["N", 0.6709, 0.6712, 0.0105], ["N", 0.8443, 0.001, 0.0132], ["N", 0.6675, 0.1689, 0.0137], ["N", 0.8341, 0.5076, 0.0122], ["N", 0.0127, 0.8392, 0.0118], ["N", 0.9886, 0.326, 0.0125], ["Ga", 0.1686, 0.6678, 0.048], ["Ga", 0.332, 0.9989, 0.0498], ["Ga", 0.1648, 0.1677, 0.0486], ["Ga", 0.3341, 0.4992, 0.0467], ["Ga", 0.4987, 0.8313, 0.0493], ["Ga", 0.5035, 0.3365, 0.0484], ["Ga", 0.6673, 0.6654, 0.0479], ["Ga", 0.8361, 0.0012, 0.0492], ["Ga", 0.6686, 0.1689, 0.0495], ["Ga", 0.8324, 0.5015, 0.0487], ["Ga", 0.0012, 0.8338, 0.0478], ["Ga", 0.9989, 0.3313, 0.0489], ["N", 0.0, 0.5, 0.0603], ["N", 0.1667, 0.8333, 0.0603], ["N", 0.0, 0.0, 0.0603], ["N", 0.1667, 0.3333, 0.0603], ["N", 0.3333, 0.6667, 0.0603], ["N", 0.3333, 0.1667, 0.0603], ["N", 0.5, 0.5, 0.0603], ["N", 0.6667, 0.8333, 0.0603], ["N", 0.5, 0.0, 0.0603], ["N", 0.6667, 0.3333, 0.0603], ["N", 0.8333, 0.6667, 0.0603], ["N", 0.8333, 0.1667, 0.0603], ["Ga", 0.0, 0.5, 0.0967], ["Ga", 0.1667, 0.8333, 0.0967], ["Ga", 0.0, 0.0, 0.0967], ["Ga", 0.1667, 0.3333, 0.0967], ["Ga", 0.3333, 0.6667, 0.0967], ["Ga", 0.3333, 0.1667, 0.0967], ["Ga", 0.5, 0.5, 0.0967], ["Ga", 0.6667, 0.8333, 0.0967], ["Ga", 0.5, 0.0, 0.0967], ["Ga", 0.6667, 0.3333, 0.0967], ["Ga", 0.8333, 0.6667, 0.0967], ["Ga", 0.8333, 0.1667, 0.0967], ["N", 0.1667, 0.6667, 0.1087], ["N", 0.3333, 1.0, 0.1087], ["N", 0.1667, 0.1667, 0.1087], ["N", 0.3333, 0.5, 0.1087], ["N", 0.5, 0.8333, 0.1087], ["N", 0.5, 0.3333, 0.1087], ["N", 0.6667, 0.6667, 0.1087], ["N", 0.8333, 1.0, 0.1087], ["N", 0.6667, 0.1667, 0.1087], ["N", 0.8333, 0.5, 0.1087], ["N", 0.0, 0.8333, 0.1087], ["N", 1.0, 0.3333, 0.1087], ["Ga", 0.1667, 0.6667, 0.1451], ["Ga", 0.3333, 1.0, 0.1451], ["Ga", 0.1667, 0.1667, 0.1451], ["Ga", 0.3333, 0.5, 0.1451], ["Ga", 0.5, 0.8333, 0.1451], ["Ga", 0.5, 0.3333, 0.1451], ["Ga", 0.6667, 0.6667, 0.1451], ["Ga", 0.8333, 1.0, 0.1451], ["Ga", 0.6667, 0.1667, 0.1451], ["Ga", 0.8333, 0.5, 0.1451], ["Ga", 0.0, 0.8333, 0.1451], ["Ga", 1.0, 0.3333, 0.1451], ["N", 0.0, 0.5, 0.157], ["N", 0.1667, 0.8333, 0.157], ["N", 0.0, 0.0, 0.157], ["N", 0.1667, 0.3333, 0.157], ["N", 0.3333, 0.6667, 0.157], ["N", 0.3333, 0.1667, 0.157], ["N", 0.5, 0.5, 0.157], ["N", 0.6667, 0.8333, 0.157], ["N", 0.5, 0.0, 0.157], ["N", 0.6667, 0.3333, 0.157], ["N", 0.8333, 0.6667, 0.157], ["N", 0.8333, 0.1667, 0.157], ["Ga", 0.0, 0.5, 0.1935], ["Ga", 0.1667, 0.8333, 0.1935], ["Ga", 0.0, 0.0, 0.1935], ["Ga", 0.1667, 0.3333, 0.1935], ["Ga", 0.3333, 0.6667, 0.1935], ["Ga", 0.3333, 0.1667, 0.1935], ["Ga", 0.5, 0.5, 0.1935], ["Ga", 0.6667, 0.8333, 0.1935], ["Ga", 0.5, 0.0, 0.1935], ["Ga", 0.6667, 0.3333, 0.1935], ["Ga", 0.8333, 0.6667, 0.1935], ["Ga", 0.8333, 0.1667, 0.1935], ["N", 0.1667, 0.6667, 0.2054], ["N", 0.3333, 1.0, 0.2054], ["N", 0.1667, 0.1667, 0.2054], ["N", 0.3333, 0.5, 0.2054], ["N", 0.5, 0.8333, 0.2054], ["N", 0.5, 0.3333, 0.2054], ["N", 0.6667, 0.6667, 0.2054], ["N", 0.8333, 1.0, 0.2054], ["N", 0.6667, 0.1667, 0.2054], ["N", 0.8333, 0.5, 0.2054], ["N", 0.0, 0.8333, 0.2054], ["N", 1.0, 0.3333, 0.2054], ["H", 0.3333, 1.0, 0.2244], ["H", 0.1667, 0.1667, 0.2244], ["H", 0.3333, 0.5, 0.2244], ["H", 0.5, 0.8333, 0.2244], ["H", 0.6667, 0.6667, 0.2244], ["H", 0.6667, 0.1667, 0.2244], ["H", 0.8333, 0.5, 0.2244], ["H", 0.0, 0.8333, 0.2244], ["H", 1.0, 0.3333, 0.2244], ["O", 0.6448, 0.7927, 0.9219], ["O", 0.9984, 0.9805, 0.6532], ["O", 0.6525, 0.3064, 0.6517], ["O", 0.2026, 0.4094, 0.5563], ["Ca", 0.3196, 0.6443, 0.5798], ["O", 0.9907, 0.6139, 0.7987], ["O", 0.883, 0.0949, 0.699], ["Ca", 0.7619, 0.8477, 0.6852], ["Ca", 0.2113, 0.4283, 0.6307], ["O", 0.8493, 0.1213, 0.559], ["Ca", 0.3137, 0.3243, 0.5805], ["O", 0.2106, 0.4252, 0.7008], ["O", 0.5441, 0.4929, 0.963], ["Ca", 0.8542, 0.2522, 0.9429], ["Ca", 0.0225, 0.6336, 0.8943], ["Ca", 0.6519, 0.9613, 0.7305], ["Ca", 0.6393, 0.9568, 0.5785], ["Ca", 0.2382, 0.0853, 0.7883], ["Ca", 0.5498, 0.4211, 0.6305], ["Ca", 0.3858, 0.8542, 0.94], ["Ca", 0.7635, 0.1982, 0.6784], ["O", 0.7373, 0.1736, 0.7555], ["Ca", 0.2081, 0.09, 0.6288], ["Ca", 0.5214, 0.0808, 0.6309], ["Ca", 0.1001, 0.5367, 0.6782], ["O", 0.9769, 0.3106, 0.6486], ["O", 0.92, 0.4475, 0.5559], ["O", 0.0985, 0.8457, 0.7527], ["Ca", 0.1323, 0.9608, 0.8799], ["O", 0.5298, 0.4538, 0.5567], ["Ca", 0.3189, 0.658, 0.7261], ["Ca", 0.0565, 0.4999, 0.828], ["O", 0.0074, 0.9899, 0.7983], ["Ca", 0.9837, 0.6472, 0.5792], ["O", 0.3171, 0.3086, 0.6525], ["Ca", 0.8849, 0.0754, 0.6331], ["O", 0.9983, 0.6516, 0.6519], ["O", 0.1982, 0.0697, 0.9152], ["O", 0.147, 0.6725, 0.8593], ["Ca", 0.1524, 0.2075, 0.9388], ["Ca", 0.6469, 0.2993, 0.7321], ["O", 0.4255, 0.5424, 0.6042], ["Ca", 0.3203, 0.2682, 0.7304], ["O", 0.6553, 0.642, 0.6561], ["O", 0.5214, 0.3916, 0.7032], ["Ca", 0.2106, 0.7528, 0.6288], ["O", 0.4412, 0.2043, 0.6053], ["O", 0.2695, 0.2917, 0.8069], ["O", 0.2124, 0.7516, 0.7014], ["O", 0.6518, 0.9883, 0.6489], ["O", 0.3402, 0.9423, 0.8028], ["O", 0.2617, 0.5957, 0.8061], ["Ca", 0.0878, 0.2482, 0.8877], ["Ca", 0.9242, 0.7645, 0.782], ["O", 0.0277, 0.0181, 0.9653], ["Ca", 0.0604, 0.1716, 0.8274], ["O", 0.9004, 0.7605, 0.7007], ["O", 0.7713, 0.8733, 0.6045], ["O", 0.3169, 0.6472, 0.6521], ["Ca", 0.9951, 0.9626, 0.7299], ["Ca", 0.1814, 0.396, 0.7803], ["O", 0.2316, 0.7167, 0.9145], ["O", 0.4136, 0.16, 0.7535], ["O", 0.5296, 0.7595, 0.7008], ["O", 0.7344, 0.053, 0.9711], ["Ca", 0.3131, 0.9703, 0.5797], ["Ca", 0.9722, 0.9675, 0.5814], ["O", 0.7671, 0.5432, 0.6063], ["Ca", 0.8253, 0.8989, 0.892], ["Ca", 0.0046, 0.3139, 0.7253], ["O", 0.2367, 0.8666, 0.966], ["Ca", 0.3523, 0.4929, 0.8308], ["O", 0.4171, 0.8578, 0.7498], ["Ca", 0.4342, 0.8689, 0.6786], ["Ca", 0.1018, 0.863, 0.6781], ["O", 0.8841, 0.4204, 0.6999], ["Ca", 0.4696, 0.5907, 0.9351], ["Ca", 0.5123, 0.0483, 0.775], ["O", 0.8629, 0.7403, 0.5569], ["Ca", 0.3387, 0.7865, 0.8326], ["Ca", 0.2072, 0.7319, 0.7788], ["O", 0.9536, 0.7906, 0.9019], ["O", 0.2513, 0.4322, 0.9153], ["Ca", 0.007, 0.3303, 0.5784], ["O", 0.4266, 0.86, 0.603], ["O", 0.1944, 0.78, 0.556], ["O", 0.3182, 0.9756, 0.6519], ["O", 0.801, 0.9093, 0.7495], ["Ca", 0.4353, 0.5269, 0.6818], ["O", 0.1532, 0.3898, 0.8551], ["O", 0.362, 0.6713, 0.9629], ["Ca", 0.8097, 0.9359, 0.9475], ["O", 0.9781, 0.2924, 0.8014], ["Ca", 0.5381, 0.7536, 0.6309], ["O", 0.5715, 0.7674, 0.5556], ["O", 0.923, 0.1169, 0.92], ["O", 0.1118, 0.5218, 0.7505], ["O", 0.1084, 0.5424, 0.6031], ["Ca", 0.8753, 0.7529, 0.6314], ["Ca", 0.8913, 0.4154, 0.7757], ["O", 0.0066, 0.0507, 0.8662], ["O", 0.7326, 0.331, 0.9673], ["Ca", 0.9851, 0.6348, 0.7284], ["Ca", 0.4339, 0.194, 0.6793], ["O", 0.7967, 0.5008, 0.7503], ["O", 0.3131, 0.1503, 0.5571], ["O", 0.0932, 0.8763, 0.603], ["O", 0.4438, 0.6892, 0.8533], ["O", 0.0928, 0.1898, 0.6025], ["Ca", 0.1062, 0.1934, 0.6798], ["Ca", 0.3093, 0.9596, 0.7285], ["Ca", 0.7643, 0.51, 0.944], ["Ca", 0.0766, 0.8756, 0.9397], ["Ca", 0.6566, 0.6476, 0.5807], ["Ca", 0.1508, 0.5268, 0.9393], ["O", 0.9257, 0.4623, 0.9248], ["O", 0.2132, 0.0831, 0.703], ["Ca", 0.9021, 0.0884, 0.775], ["Ca", 0.7527, 0.5318, 0.6855], ["Ca", 0.2804, 0.5976, 0.8809], ["O", 0.1084, 0.214, 0.7495], ["Ca", 0.5664, 0.28, 0.571], ["O", 0.5299, 0.0616, 0.5575], ["O", 0.0987, 0.3405, 0.966], ["O", 0.5397, 0.0849, 0.7006], ["Ca", 0.8782, 0.4456, 0.632], ["O", 0.8793, 0.7044, 0.9647]]}, "structure_after_r2scan": {"lattice_angstrom": [[9.567, 5.524, 0.0], [-9.567, 5.524, 0.0], [0.0, 0.0, 53.694]], "sites_fractional": [["Ga", 0.9883, 0.4914, 0.5249], ["Ga", 0.1712, 0.8242, 0.5244], ["Ga", 0.998, 0.9981, 0.5165], ["Ga", 0.1695, 0.3458, 0.5243], ["Ga", 0.335, 0.6672, 0.5174], ["Ga", 0.3262, 0.1604, 0.5237], ["Ga", 0.5054, 0.4945, 0.5248], ["Ga", 0.6499, 0.82, 0.5246], ["Ga", 0.5013, 0.0113, 0.5247], ["Ga", 0.6722, 0.3371, 0.5158], ["Ga", 0.8352, 0.6788, 0.5251], ["Ga", 0.8356, 0.161, 0.5261], ["N", 0.1602, 0.6539, 0.5103], ["N", 0.3306, 0.9969, 0.511], ["N", 0.1639, 0.1722, 0.5113], ["N", 0.3425, 0.5021, 0.5105], ["N", 0.497, 0.8415, 0.5103], ["N", 0.4969, 0.3253, 0.5101], ["N", 0.6646, 0.6642, 0.5111], ["N", 0.8244, 0.9893, 0.5114], ["N", 0.6744, 0.1689, 0.5108], ["N", 0.8337, 0.5108, 0.5103], ["N", 0.008, 0.8347, 0.5107], ["N", 0.9964, 0.3291, 0.5115], ["Ga", 0.1644, 0.6648, 0.4741], ["Ga", 0.3331, 0.9993, 0.4751], ["Ga", 0.168, 0.1694, 0.4743], ["Ga", 0.3349, 0.4991, 0.4742], ["Ga", 0.501, 0.836, 0.4741], ["Ga", 0.498, 0.3325, 0.4739], ["Ga", 0.6665, 0.6662, 0.4751], ["Ga", 0.83, 0.9987, 0.4745], ["Ga", 0.6678, 0.1648, 0.4742], ["Ga", 0.8357, 0.5039, 0.474], ["Ga", 0.0012, 0.8315, 0.4742], ["Ga", 0.9992, 0.3326, 0.4754], ["N", 0.0, 0.5, 0.4623], ["N", 0.1667, 0.8333, 0.4623], ["N", 0.0, 0.0, 0.4623], ["N", 0.1667, 0.3333, 0.4623], ["N", 0.3333, 0.6667, 0.4623], ["N", 0.3333, 0.1667, 0.4623], ["N", 0.5, 0.5, 0.4623], ["N", 0.6667, 0.8333, 0.4623], ["N", 0.5, 0.0, 0.4623], ["N", 0.6667, 0.3333, 0.4623], ["N", 0.8333, 0.6667, 0.4623], ["N", 0.8333, 0.1667, 0.4623], ["Ga", 0.0, 0.5, 0.4258], ["Ga", 0.1667, 0.8333, 0.4258], ["Ga", 0.0, 0.0, 0.4258], ["Ga", 0.1667, 0.3333, 0.4258], ["Ga", 0.3333, 0.6667, 0.4258], ["Ga", 0.3333, 0.1667, 0.4258], ["Ga", 0.5, 0.5, 0.4258], ["Ga", 0.6667, 0.8333, 0.4258], ["Ga", 0.5, 0.0, 0.4258], ["Ga", 0.6667, 0.3333, 0.4258], ["Ga", 0.8333, 0.6667, 0.4258], ["Ga", 0.8333, 0.1667, 0.4258], ["N", 0.1667, 0.6667, 0.4139], ["N", 0.3333, 1.0, 0.4139], ["N", 0.1667, 0.1667, 0.4139], ["N", 0.3333, 0.5, 0.4139], ["N", 0.5, 0.8333, 0.4139], ["N", 0.5, 0.3333, 0.4139], ["N", 0.6667, 0.6667, 0.4139], ["N", 0.8333, 1.0, 0.4139], ["N", 0.6667, 0.1667, 0.4139], ["N", 0.8333, 0.5, 0.4139], ["N", 0.0, 0.8333, 0.4139], ["N", 1.0, 0.3333, 0.4139], ["Ga", 0.1667, 0.6667, 0.3774], ["Ga", 0.3333, 1.0, 0.3774], ["Ga", 0.1667, 0.1667, 0.3774], ["Ga", 0.3333, 0.5, 0.3774], ["Ga", 0.5, 0.8333, 0.3774], ["Ga", 0.5, 0.3333, 0.3774], ["Ga", 0.6667, 0.6667, 0.3774], ["Ga", 0.8333, 1.0, 0.3774], ["Ga", 0.6667, 0.1667, 0.3774], ["Ga", 0.8333, 0.5, 0.3774], ["Ga", 0.0, 0.8333, 0.3774], ["Ga", 1.0, 0.3333, 0.3774], ["N", 0.0, 0.5, 0.3655], ["N", 0.1667, 0.8333, 0.3655], ["N", 0.0, 0.0, 0.3655], ["N", 0.1667, 0.3333, 0.3655], ["N", 0.3333, 0.6667, 0.3655], ["N", 0.3333, 0.1667, 0.3655], ["N", 0.5, 0.5, 0.3655], ["N", 0.6667, 0.8333, 0.3655], ["N", 0.5, 0.0, 0.3655], ["N", 0.6667, 0.3333, 0.3655], ["N", 0.8333, 0.6667, 0.3655], ["N", 0.8333, 0.1667, 0.3655], ["Ga", 0.0, 0.5, 0.3291], ["Ga", 0.1667, 0.8333, 0.3291], ["Ga", 0.0, 0.0, 0.3291], ["Ga", 0.1667, 0.3333, 0.3291], ["Ga", 0.3333, 0.6667, 0.3291], ["Ga", 0.3333, 0.1667, 0.3291], ["Ga", 0.5, 0.5, 0.3291], ["Ga", 0.6667, 0.8333, 0.3291], ["Ga", 0.5, 0.0, 0.3291], ["Ga", 0.6667, 0.3333, 0.3291], ["Ga", 0.8333, 0.6667, 0.3291], ["Ga", 0.8333, 0.1667, 0.3291], ["N", 0.1667, 0.6667, 0.3171], ["N", 0.3333, 1.0, 0.3171], ["N", 0.1667, 0.1667, 0.3171], ["N", 0.3333, 0.5, 0.3171], ["N", 0.5, 0.8333, 0.3171], ["N", 0.5, 0.3333, 0.3171], ["N", 0.6667, 0.6667, 0.3171], ["N", 0.8333, 1.0, 0.3171], ["N", 0.6667, 0.1667, 0.3171], ["N", 0.8333, 0.5, 0.3171], ["N", 0.0, 0.8333, 0.3171], ["N", 1.0, 0.3333, 0.3171], ["H", 0.3333, 1.0, 0.2982], ["H", 0.1667, 0.1667, 0.2982], ["H", 0.3333, 0.5, 0.2982], ["H", 0.5, 0.8333, 0.2982], ["H", 0.6667, 0.6667, 0.2982], ["H", 0.6667, 0.1667, 0.2982], ["H", 0.8333, 0.5, 0.2982], ["H", 0.0, 0.8333, 0.2982], ["H", 1.0, 0.3333, 0.2982], ["Ga", 0.9944, 0.4965, 0.006], ["Ga", 0.1765, 0.8383, 0.9978], ["Ga", 0.0048, 0.9989, 0.9981], ["Ga", 0.1519, 0.3337, 0.9971], ["Ga", 0.3304, 0.6596, 0.9967], ["Ga", 0.3362, 0.1715, 0.0056], ["Ga", 0.5053, 0.5031, 0.9955], ["Ga", 0.6722, 0.8532, 0.001], ["Ga", 0.5017, 0.9996, 0.0034], ["Ga", 0.67, 0.3289, 0.999], ["Ga", 0.8433, 0.6762, 0.9974], ["Ga", 0.8213, 0.1483, 0.0005], ["N", 0.167, 0.6644, 0.011], ["N", 0.3382, 0.0054, 0.0133], ["N", 0.1679, 0.1722, 0.0106], ["N", 0.3312, 0.4941, 0.0097], ["N", 0.4935, 0.8286, 0.0116], ["N", 0.5062, 0.3379, 0.0111], ["N", 0.6704, 0.6768, 0.0092], ["N", 0.8453, 0.0005, 0.0141], ["N", 0.6654, 0.1638, 0.0134], ["N", 0.8298, 0.5026, 0.0121], ["N", 0.0108, 0.837, 0.0115], ["N", 0.9866, 0.3253, 0.013], ["Ga", 0.1687, 0.6682, 0.048], ["Ga", 0.3332, 0.9995, 0.0495], ["Ga", 0.1642, 0.1672, 0.0479], ["Ga", 0.3334, 0.4987, 0.0465], ["Ga", 0.4987, 0.8313, 0.0485], ["Ga", 0.5026, 0.3363, 0.0481], ["Ga", 0.6674, 0.668, 0.0467], ["Ga", 0.8354, 0.0001, 0.0492], ["Ga", 0.6674, 0.1673, 0.0491], ["Ga", 0.8316, 0.5012, 0.0485], ["Ga", 0.0011, 0.8338, 0.0474], ["Ga", 0.9986, 0.3308, 0.049], ["N", 0.0, 0.5, 0.0603], ["N", 0.1667, 0.8333, 0.0603], ["N", 0.0, 0.0, 0.0603], ["N", 0.1667, 0.3333, 0.0603], ["N", 0.3333, 0.6667, 0.0603], ["N", 0.3333, 0.1667, 0.0603], ["N", 0.5, 0.5, 0.0603], ["N", 0.6667, 0.8333, 0.0603], ["N", 0.5, 0.0, 0.0603], ["N", 0.6667, 0.3333, 0.0603], ["N", 0.8333, 0.6667, 0.0603], ["N", 0.8333, 0.1667, 0.0603], ["Ga", 0.0, 0.5, 0.0967], ["Ga", 0.1667, 0.8333, 0.0967], ["Ga", 0.0, 0.0, 0.0967], ["Ga", 0.1667, 0.3333, 0.0967], ["Ga", 0.3333, 0.6667, 0.0967], ["Ga", 0.3333, 0.1667, 0.0967], ["Ga", 0.5, 0.5, 0.0967], ["Ga", 0.6667, 0.8333, 0.0967], ["Ga", 0.5, 0.0, 0.0967], ["Ga", 0.6667, 0.3333, 0.0967], ["Ga", 0.8333, 0.6667, 0.0967], ["Ga", 0.8333, 0.1667, 0.0967], ["N", 0.1667, 0.6667, 0.1087], ["N", 0.3333, 1.0, 0.1087], ["N", 0.1667, 0.1667, 0.1087], ["N", 0.3333, 0.5, 0.1087], ["N", 0.5, 0.8333, 0.1087], ["N", 0.5, 0.3333, 0.1087], ["N", 0.6667, 0.6667, 0.1087], ["N", 0.8333, 1.0, 0.1087], ["N", 0.6667, 0.1667, 0.1087], ["N", 0.8333, 0.5, 0.1087], ["N", 0.0, 0.8333, 0.1087], ["N", 1.0, 0.3333, 0.1087], ["Ga", 0.1667, 0.6667, 0.1451], ["Ga", 0.3333, 1.0, 0.1451], ["Ga", 0.1667, 0.1667, 0.1451], ["Ga", 0.3333, 0.5, 0.1451], ["Ga", 0.5, 0.8333, 0.1451], ["Ga", 0.5, 0.3333, 0.1451], ["Ga", 0.6667, 0.6667, 0.1451], ["Ga", 0.8333, 1.0, 0.1451], ["Ga", 0.6667, 0.1667, 0.1451], ["Ga", 0.8333, 0.5, 0.1451], ["Ga", 0.0, 0.8333, 0.1451], ["Ga", 1.0, 0.3333, 0.1451], ["N", 0.0, 0.5, 0.157], ["N", 0.1667, 0.8333, 0.157], ["N", 0.0, 0.0, 0.157], ["N", 0.1667, 0.3333, 0.157], ["N", 0.3333, 0.6667, 0.157], ["N", 0.3333, 0.1667, 0.157], ["N", 0.5, 0.5, 0.157], ["N", 0.6667, 0.8333, 0.157], ["N", 0.5, 0.0, 0.157], ["N", 0.6667, 0.3333, 0.157], ["N", 0.8333, 0.6667, 0.157], ["N", 0.8333, 0.1667, 0.157], ["Ga", 0.0, 0.5, 0.1935], ["Ga", 0.1667, 0.8333, 0.1935], ["Ga", 0.0, 0.0, 0.1935], ["Ga", 0.1667, 0.3333, 0.1935], ["Ga", 0.3333, 0.6667, 0.1935], ["Ga", 0.3333, 0.1667, 0.1935], ["Ga", 0.5, 0.5, 0.1935], ["Ga", 0.6667, 0.8333, 0.1935], ["Ga", 0.5, 0.0, 0.1935], ["Ga", 0.6667, 0.3333, 0.1935], ["Ga", 0.8333, 0.6667, 0.1935], ["Ga", 0.8333, 0.1667, 0.1935], ["N", 0.1667, 0.6667, 0.2054], ["N", 0.3333, 1.0, 0.2054], ["N", 0.1667, 0.1667, 0.2054], ["N", 0.3333, 0.5, 0.2054], ["N", 0.5, 0.8333, 0.2054], ["N", 0.5, 0.3333, 0.2054], ["N", 0.6667, 0.6667, 0.2054], ["N", 0.8333, 1.0, 0.2054], ["N", 0.6667, 0.1667, 0.2054], ["N", 0.8333, 0.5, 0.2054], ["N", 0.0, 0.8333, 0.2054], ["N", 1.0, 0.3333, 0.2054], ["H", 0.3333, 1.0, 0.2244], ["H", 0.1667, 0.1667, 0.2244], ["H", 0.3333, 0.5, 0.2244], ["H", 0.5, 0.8333, 0.2244], ["H", 0.6667, 0.6667, 0.2244], ["H", 0.6667, 0.1667, 0.2244], ["H", 0.8333, 0.5, 0.2244], ["H", 0.0, 0.8333, 0.2244], ["H", 1.0, 0.3333, 0.2244], ["O", 0.5759, 0.7966, 0.9256], ["O", 0.9839, 0.9832, 0.6535], ["O", 0.63, 0.2961, 0.6519], ["O", 0.1965, 0.4098, 0.5564], ["Ca", 0.3136, 0.6484, 0.581], ["O", 0.9487, 0.6256, 0.7965], ["O", 0.8689, 0.0927, 0.7015], ["Ca", 0.7423, 0.8514, 0.685], ["Ca", 0.2001, 0.4317, 0.6315], ["O", 0.8444, 0.124, 0.5591], ["Ca", 0.3066, 0.3254, 0.5815], ["O", 0.1987, 0.4314, 0.7024], ["O", 0.5305, 0.4929, 0.9624], ["Ca", 0.8153, 0.2316, 0.9416], ["Ca", 0.9769, 0.6376, 0.8956], ["Ca", 0.6308, 0.9539, 0.7349], ["Ca", 0.632, 0.9577, 0.579], ["Ca", 0.219, 0.1167, 0.7896], ["Ca", 0.5369, 0.4263, 0.6328], ["Ca", 0.3821, 0.8364, 0.9388], ["Ca", 0.7463, 0.1945, 0.6798], ["O", 0.7054, 0.1697, 0.7585], ["Ca", 0.197, 0.0924, 0.6295], ["Ca", 0.5085, 0.0821, 0.6321], ["Ca", 0.0959, 0.552, 0.6791], ["O", 0.9649, 0.3058, 0.6478], ["O", 0.9186, 0.4525, 0.5562], ["O", 0.077, 0.8661, 0.7538], ["Ca", 0.0951, 0.9677, 0.881], ["O", 0.5269, 0.4562, 0.557], ["Ca", 0.3004, 0.6699, 0.7286], ["Ca", 0.0176, 0.5198, 0.8275], ["O", 0.9917, 0.0233, 0.801], ["Ca", 0.9777, 0.6486, 0.5811], ["O", 0.3029, 0.3108, 0.653], ["Ca", 0.8701, 0.0757, 0.6334], ["O", 0.9985, 0.6655, 0.652], ["O", 0.1816, 0.0625, 0.9165], ["O", 0.105, 0.6941, 0.8617], ["Ca", 0.1137, 0.1886, 0.9371], ["Ca", 0.6008, 0.2701, 0.7334], ["O", 0.4178, 0.5439, 0.6044], ["Ca", 0.2952, 0.2814, 0.7305], ["O", 0.6343, 0.6536, 0.656], ["O", 0.4954, 0.3906, 0.7045], ["Ca", 0.2025, 0.7587, 0.6298], ["O", 0.4253, 0.2039, 0.6056], ["O", 0.247, 0.3237, 0.8088], ["O", 0.197, 0.7622, 0.7033], ["O", 0.6387, 0.9866, 0.6513], ["O", 0.3067, 0.9597, 0.8049], ["O", 0.2278, 0.6212, 0.8086], ["Ca", 0.0418, 0.2701, 0.8875], ["Ca", 0.9006, 0.8119, 0.7826], ["O", 0.002, 0.9995, 0.9646], ["Ca", 0.0382, 0.1993, 0.8284], ["O", 0.8854, 0.7716, 0.7024], ["O", 0.7592, 0.8765, 0.6046], ["O", 0.3074, 0.6509, 0.6536], ["Ca", 0.9723, 0.9789, 0.7297], ["Ca", 0.1571, 0.4198, 0.7813], ["O", 0.1814, 0.7171, 0.9183], ["O", 0.3892, 0.1686, 0.7552], ["O", 0.5143, 0.7668, 0.704], ["O", 0.706, 0.0071, 0.975], ["Ca", 0.3053, 0.9735, 0.5804], ["Ca", 0.9638, 0.9691, 0.5827], ["O", 0.7565, 0.5461, 0.6081], ["Ca", 0.7906, 0.9164, 0.889], ["Ca", 0.9916, 0.3302, 0.725], ["O", 0.2533, 0.8823, 0.9672], ["Ca", 0.3228, 0.5218, 0.8323], ["O", 0.3925, 0.8672, 0.7522], ["Ca", 0.4219, 0.8773, 0.6809], ["Ca", 0.086, 0.8697, 0.679], ["O", 0.8804, 0.4191, 0.6958], ["Ca", 0.4308, 0.571, 0.9349], ["Ca", 0.4819, 0.0525, 0.7781], ["O", 0.8574, 0.741, 0.5573], ["Ca", 0.3019, 0.8106, 0.835], ["Ca", 0.174, 0.7521, 0.7806], ["O", 0.9074, 0.8017, 0.9041], ["O", 0.2108, 0.4289, 0.9156], ["Ca", 0.0024, 0.3339, 0.5796], ["O", 0.4211, 0.8662, 0.6032], ["O", 0.1898, 0.7821, 0.5563], ["O", 0.3057, 0.9798, 0.653], ["O", 0.7909, 0.9122, 0.7553], ["Ca", 0.4203, 0.536, 0.6834], ["O", 0.1176, 0.4131, 0.8562], ["O", 0.3268, 0.6481, 0.9632], ["Ca", 0.7853, 0.9061, 0.9443], ["O", 0.9538, 0.3179, 0.8018], ["Ca", 0.5272, 0.7567, 0.6322], ["O", 0.5667, 0.769, 0.5554], ["O", 0.8824, 0.1014, 0.9197], ["O", 0.0884, 0.538, 0.7512], ["O", 0.1096, 0.5492, 0.6031], ["Ca", 0.8595, 0.7513, 0.6338], ["Ca", 0.8613, 0.4289, 0.7737], ["O", 0.9762, 0.0691, 0.8678], ["O", 0.7012, 0.3076, 0.967], ["Ca", 0.9858, 0.6636, 0.7303], ["Ca", 0.4146, 0.1983, 0.6799], ["O", 0.7742, 0.4885, 0.7401], ["O", 0.3081, 0.1533, 0.557], ["O", 0.088, 0.8804, 0.6029], ["O", 0.4073, 0.7141, 0.8565], ["O", 0.0856, 0.1923, 0.6022], ["Ca", 0.0893, 0.1979, 0.6797], ["Ca", 0.286, 0.9714, 0.73], ["Ca", 0.7343, 0.4912, 0.9447], ["Ca", 0.0805, 0.8695, 0.9399], ["Ca", 0.6487, 0.6487, 0.582], ["Ca", 0.1123, 0.5181, 0.9404], ["O", 0.8881, 0.44, 0.9233], ["O", 0.1937, 0.0912, 0.7037], ["Ca", 0.8824, 0.1126, 0.7764], ["Ca", 0.7348, 0.5284, 0.6985], ["Ca", 0.2377, 0.6126, 0.8821], ["O", 0.0892, 0.2324, 0.7515], ["Ca", 0.5584, 0.2819, 0.5726], ["O", 0.5259, 0.0658, 0.5574], ["O", 0.0723, 0.323, 0.9665], ["O", 0.5218, 0.0913, 0.7025], ["Ca", 0.8573, 0.4454, 0.6378], ["O", 0.879, 0.6817, 0.9646]]}, "definitions": "The barrier for holes is the channel's valence edge less the insulator's, and that for electrons is the insulator's conduction edge less the channel's. By our own rule, the glass's valence edge passes over one filled level for every 20 anions, which in oxides usually puts it 0.2 to 0.7 eV under the highest, and with nitrogen can put it further. Its conduction edge passes over up to as many empty levels that are spread over fewer than ten atoms.", "notes_on_the_results": {"caveats": ["Half or more of this design's stacks partly crystallised, so its mean barriers aren't those of a wholly amorphous insulator."]}, "run_times": ["r²SCAN and HSE06 on the channel's crystal (4 atoms): 11 s on 16 vCPUs (Intel Xeon).", "melt, quench and vibrations of the glass with PET-MAD, 6 runs (112 atoms): 1,870 to 2,284 s each on 4 vCPUs (AMD EPYC).", "r²SCAN relaxation of the glass in the DFT code, 6 runs (112 atoms): 133 to 741 s each on 16 vCPUs (AMD EPYC).", "levels of the glass in the DFT code, once with HSE06 and twice with dielectric-dependent PBE0, 6 runs (112 atoms): 326 to 710 s each on 16 vCPUs (AMD EPYC, Intel Xeon).", "melt and quench of the insulator on the channel with PET-MAD, 10 runs (295 atoms): 620 to 1,533 s each on 16 vCPUs (AMD EPYC, Intel Xeon).", "r²SCAN relaxation of the stack in the DFT code, 10 runs (385 atoms): 475 to 1,328 s each on 16 vCPUs (AMD EPYC, Intel Xeon)."]}